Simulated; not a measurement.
{"formula": "CaSb3F15", "space_group": "P2_12_12_1", "property": "refractive index and optical absorption", "method": {"name": "r²SCAN by independent particles, moved to HSE06's gap, without excitons, local fields, phonons or spin–orbit coupling", "program": "dft", "known_error": "In our tests on 54 crystals with direct gaps over 1.2 eV, it missed the refractive index measured below the gap by 3% on average, while Abbe numbers were about a quarter too high, and absorption near the edge was often only half the measured."}, "notes": ["If p, d or f levels of Sb form a band edge, spin–orbit coupling mixes them, which can brighten a weak or forbidden transition, though not one that parity forbids.", "The onsets rest on HSE06's gap, which is too narrow in such halides, and leave out excitons, which lower a real edge and so take back part of that error. In our tests on five, that gap lay from 1.5 eV under the measured edge of absorption to 0.3 above it.", "Coordinates of k are in the reciprocal axes of the conventional cell.", "The remaining notes are on the crystal's structure and ground state.", "The gap of a halide in r²SCAN is typically 25 to 35% too narrow, by our tests."], "values": {"refractive_index_at_long_wavelengths": 1.45, "electronic_permittivity": 2.11, "refractive_index_at_589_nm": 1.46, "refractive_index_at_589_nm_by_polarisation": {"along a": 1.47, "along b": 1.47, "along c": 1.46}, "birefringence_at_long_wavelengths": 0.01, "birefringence_at_589_nm": 0.012, "abbe_number": 57, "onset_of_direct_absorption_at_1_per_μm_eV": 6.01, "onset_above_band_gap_eV": 0.17, "onset_of_direct_absorption_at_10_per_μm_eV": 6.08, "direct_absorption_at_589_nm_per_μm": 0, "efficiency_of_an_ideal_solar_cell_0.5_μm_thick_by_direct_absorption_percent": 0.0}, "structure": {"cell": {"a": 10.663, "b": 10.263, "c": 11.382}, "sites": [["Ca", "4a", 0.1147, 0.2502, 0.3865], ["Sb", "4a", 0.0084, 0.7171, 0.7599], ["Sb", "4a", 0.1916, 0.009, 0.1039], ["Sb", "4a", 0.1933, 0.4928, 0.0999], ["F", "4a", 0.0328, 0.5464, 0.8209], ["F", "4a", 0.0401, 0.5875, 0.0847], ["F", "4a", 0.0693, 0.874, 0.1228], ["F", "4a", 0.0438, 0.2723, 0.5818], ["F", "4a", 0.0932, 0.0773, 0.9829], ["F", "4a", 0.105, 0.1128, 0.2177], ["F", "4a", 0.1255, 0.3994, 0.2306], ["F", "4a", 0.133, 0.3641, 0.9996], ["F", "4a", 0.1517, 0.5969, 0.6154], ["F", "4a", 0.1837, 0.8647, 0.5844], ["F", "4a", 0.1772, 0.7654, 0.8109], ["F", "4a", 0.2237, 0.0998, 0.4934], ["F", "4a", 0.2362, 0.4135, 0.4708], ["F", "4a", 0.219, 0.0726, 0.7269], ["F", "4a", 0.2516, 0.3774, 0.7037]], "relaxed_in": "r²SCAN", "starting_structure": "a guess, made by putting other elements into another crystal's structure, and relaxing or resizing it with learned potentials"}, "ground_state": {"method": "r²SCAN", "program": "dft", "energy_above_hull_meV_per_atom": 0, "magnetic_order": "none"}, "notes_on_the_results": {"notes": ["Every transition is moved up by 0.88 eV, which makes the least direct gap 5.86 eV, as in HSE06. That is also its band gap, to within 0.02 eV.", "The transition across r²SCAN's least direct gap, at a point near k = (0.24, 0, 0), is weak: its Kane energy 2|p|²/m is 0.01 eV, as a mean over polarisations (0.00 along a, 0.00 along b and 0.03 along c). The first transition at that point whose mean Kane energy is 1 eV or more lies 0.40 eV higher.", "The polarisations' onsets lie close together: their spread, from where one reaches 1 per μm to where all do, is 0.03 eV.", "Up to 13 eV, the mean ε₂, smoothed by 0.1 eV, has peaks of 0.85 at 6.2 eV, 2.1 at 8.2 eV, 1.5 at 9.4 eV and 1.9 at 11.4 eV."]}, "run_times": {"this_property": ["HSE06 single point with band energies (76 atoms, 4 k-points, bands at 6 k-points): 1.8 min on 32 vCPUs (Intel Xeon).", "r²SCAN single point with independent-particle optics (76 atoms, 3×3×3 k-mesh, 591 bands, k·p interpolation between the k-points): 6.5 min on 16 vCPUs (Intel Xeon).", "r²SCAN single point with independent-particle optics (76 atoms, 3×3×3 k-mesh, 1 k-point for the optics, 173 empty bands): 3.4 min on 16 vCPUs (Intel Xeon).", "Together these used 3.6 vCPU-hours."]}}